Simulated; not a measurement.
{"formula": "Sr2InAs2", "space_group": "Cmc2_1", "property": "orbital make-up of the electronic states", "method": {"name": "r²SCAN+rVV10, with Löwdin's projections of the states", "program": "our DFT code", "known_error": "In our tests on 61 crystals, our DFT code and VASP agreed within 0.05 eV on a centre and 1 point on a share nine times in ten, but another choice of orbitals often changes a share by 10 to 60% of itself, and typically moves a centre by 0.1 eV, or by 0.3 for an early metal's d and 0.7 for a metal's p."}, "notes": ["Our DFT code projects the states on free atoms' orbitals, made orthogonal by Löwdin's method, and our own script averages over energy, so counts and shares are approximate.", "A shell's centre is the mean energy of the middle 80% of its filled states, over all its element's atoms, and its marks are the means around their 10% and 90% points. Its count includes its share of the bonds, so a formally empty shell has one too.", "Energies are from the Fermi level, and states are counted down to −17 eV. A shell may have gaps between its marks, so its centre is a mean and needn't be a level. Weight in a distant band can pull a mark far out, and the centre too.", "Densities of states are of both spins, and are converged to about 5%, except beside narrow peaks and in dips. Those at the Fermi level are averaged over about 0.1 eV, so beside a steep edge they take in its tail.", "The rest of the states lies in shells that aren't named, such as most elements' outer s, or in no orbital, as between the atoms. Most metals' empty p shells aren't projected on, so their neighbours' counts and shares take in part of that weight.", "The empty d shell of Sr is projected on for the shares, and not for the counts.", "The d shell of Sr is wide enough to take in part of the neighbours' states, so its weight at the Fermi level can be too high.", "These states are calculated without spin–orbit coupling, which would split In 5p."], "structure": {"cell": {"a": 4.314, "b": 16.565, "c": 8.499}, "sites": [["Sr", "4a", 0, 0.0406, 0], ["Sr", "4a", 0, 0.1927, 0.3758], ["In", "4a", 0, 0.4009, 0.1614], ["As", "4a", 0, 0.1852, 0.7606], ["As", "4a", 0, 0.4488, 0.7849]], "relaxed_in": "r²SCAN+rVV10", "starting_structure": "a calculated one from the Alexandria database"}, "values": {"filled_shells": {"In 5s": {"electrons_per_atom": 1.3, "centre_eV": -5.99, "lower_mark_eV": -10.6, "upper_mark_eV": -1.2}, "In 5p": {"electrons_per_atom": 2.0, "centre_eV": null, "lower_mark_eV": null, "upper_mark_eV": -1.2}, "As 4s": {"electrons_per_atom": 1.7, "centre_eV": -10.89, "lower_mark_eV": -11.6, "upper_mark_eV": -7.7}, "As 4p": {"electrons_per_atom": 4.4, "centre_eV": -2.66, "lower_mark_eV": -4.8, "upper_mark_eV": -1.5}}, "states_at_the_fermi_level_per_eV_per_atom": 0.25, "mean_states_per_eV_per_atom_in_ranges_from_the_fermi_level": {"−1.5 to 0 eV": 0.18, "−0.3 to 0 eV": 0.26, "0 to 0.3 eV": 0.23, "0 to 1.5 eV": 0.45}, "shares_at_the_fermi_level_percent": {"As 4p": 32, "Sr 4d": 26, "In 5p": 16, "In 5s": 15, "As 4s": 4, "the rest": 6}, "states_at_the_fermi_level_per_eV_per_atom_of_its_element": {"Sr 4d": 0.16, "In 5s": 0.19, "In 5p": 0.2, "As 4s": 0.023, "As 4p": 0.2}}, "ground_state": {"method": "r²SCAN+rVV10", "program": "our DFT code", "energy_above_hull_meV_per_atom": 127, "magnetic_order": "none"}, "notes_on_the_results": {"notes": ["Part of In 5p lies far down, among the s bands, which pull its lower mark down to −10.9 eV, and can pull its centre too, which comes out at −4.21 eV, so neither is given as a value.", "Within 1.5 eV of the Fermi level the density of states, per eV and atom and averaged over about 0.1 eV, is highest (1.11) at +1.40 eV. Within 1.5 eV of the Fermi level it is lowest (0.039) at −1.05 eV."]}, "run_times": {"this_property": ["Our DFT code, r²SCAN+rVV10 single point with density of states, 2 runs (10 atoms, 405 k-points, 2,048-point k-mesh for the density of states): 2.1 to 2.6 min each on 16 vCPUs.", "Of these, the runs added for the analysis of the shells (methods run: r²SCAN+rVV10) used 34 vCPU-minutes.", "Of these, the runs added for the analysis of the Fermi level (methods run: r²SCAN+rVV10) used 41 vCPU-minutes.", "A calculation may also rest on runs that weren't added for it."]}}